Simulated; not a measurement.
{"formula": "Na2Mn2TiS6", "space_group": "C2/m", "property": "effective masses", "method": {"name": "r²SCAN without spin–orbit coupling or phonons, as the bare bands' conductivity masses, averaged over each edge's carriers at 300 K", "program": "The DFT code and BoltzTraP2 26.3.1", "known_error": "We have no test on magnets, whose masses depend strongly on the functional."}, "notes": ["A carrier's mass is the harmonic mean over directions.", "The distance to the next band is the least at one k-point, among the states within 0.1 eV of the edge.", "The masses are averaged over magnetic domains.", "The moments are held in their order, which a real crystal may have lost at 300 K. Another order, even of nearly the same energy, can halve or double a heavy mass.", "The remaining notes are on the crystal's structure and ground state.", "r²SCAN can choose the wrong magnetic order, or give one to a crystal that really has none."], "caution": "Some of these results are doubtful; see the notes after them.", "structure": {"cell": {"a": 6.378, "b": 10.301, "c": 7.093, "beta": 109.33}, "sites": [["Na", "4g", 0, 0.1697, 0], ["Mn", "4h", 0, 0.332, 0.5], ["Ti", "2c", 0, 0, 0.5], ["S", "4i", 0.2714, 0, 0.3077], ["S", "8j", 0.2169, 0.1682, 0.7082]], "relaxed_in": "r²SCAN", "starting_structure": "a calculated one from the Alexandria database"}, "values": {"electron_mass_mₑ": 2.7, "electron_masses_by_direction_mₑ": {"along b": 1.7, "at 12° from the normal to the bc plane": 2.7, "at 12° from c": 8.2}, "electron_density_of_states_mass_mₑ": 6.4, "effective_density_of_conduction_states_at_300_K_per_cm3": 4.1e+20, "distance_to_the_next_conduction_band_of_its_spin_eV": 0.15, "hole_mass_mₑ": 2.9, "hole_masses_by_direction_mₑ": {"along b": 1.9, "at 8° from a": 2.2, "at 8° from the normal to the ab plane": 15}, "hole_density_of_states_mass_mₑ": 6.1, "effective_density_of_valence_states_at_300_K_per_cm3": 3.8e+20, "distance_to_the_next_valence_band_of_its_spin_eV": 0.03}, "ground_state": {"method": "r²SCAN", "program": "dft", "energy_above_hull_meV_per_atom": 1, "magnetic_order": "antiferromagnetic"}, "notes_on_the_results": {"notes": ["The gap of these bands, 0.71 eV, is well under HSE06's, 1.33, but HSE06 can overstate the gaps of such compounds, so either may be the nearer.", "The magnetic cell is twice as large as the crystal's primitive cell. That folds the bands, so the next band can be the same one, brought from another wavevector.", "The remaining notes are on the crystal's structure and ground state.", "Without a U, the gap in r²SCAN of a compound with moments on an open d shell can be several times too narrow."]}, "run_times": {"this_property": ["r²SCAN single point with band energies, 6 runs (22 atoms, 90 k-points, spin-polarised): from 20 s (bands at 2 k-points) to 86 s (bands at 320 k-points) on 16 vCPUs, summing to 5.8 min.", "BoltzTraP2, band interpolation and Boltzmann transport (22 atoms, 14 bands, 584 irreducible k-points): 7 s on 4 vCPUs (AMD EPYC).", "Together these used 93 vCPU-minutes."]}}